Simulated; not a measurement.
{"step": "Al(N(CH3)2)2* + TiCpCl3* → Al(N(CH3)2)2Cl* + TiCpCl2*", "abbreviations": {"Cp": "cyclopentadienyl, C5H5"}, "face": "γ-TiAl(110)", "about": "Part of a network of reactions for the thermal atomic layer deposition of TiAl on itself. The slab was cut from the crystal at rev-vdW-DF2's lattice (a = 2.808, c = 4.064 Å), and is 8.4 Å thick, with its lowest 57% of atoms held and Al outermost. Its indices are those of the usual four-atom cell, whose a is √2 times that one. In rev-vdW-DF2 it had the lowest surface energy, by only 1 to 3%, of 8 endings of 5 low-index faces that aren't polar, each in its smallest cell, at chemical potentials midway between those of the film's equilibria with its two neighbouring solids. In rev-vdW-DF2's tests of this slab with Cl, CO and an adatom, a finer k-mesh than the energies' moved an energy of adsorption by up to 0.02 eV (1.3%), a wider cell (where the site was the same) by 0.02 eV (1.4%), and more held layers by 0.09 eV (6.0%), where the percentages are of those energies' mean size. The film is taken to be this form of the crystal, though it may grow in another, or be amorphous. The clean slab has no moment in rev-vdW-DF2, but r²SCAN+rVV10 has a magnetic state that is 5 meV an atom lower, which isn't used.", "method": "Plane-wave PAW DFT in our DFT code. rev-vdW-DF2 made the structures and vibrations, from starts that learned potentials proposed, and r²SCAN+rVV10, optB88-vdW and RPBE are single points on those structures. optB88-vdW is close kin to rev-vdW-DF2, so their agreement shows little, and RPBE has no dispersion, so it binds large fragments too weakly. A star marks what is adsorbed. Each fragment is alone in its cell on a clean face, where a film that grows is crowded and rough. Energies are electronic, with no zero-point energy unless they say so. The slab is Al64Ti48, with its lowest 64 atoms held, in a cell of 1.83 nm² by 27.5 Å, with a dipole correction. Its k-mesh is 2×2 shifted for structures and 2×2 shifted for energies, which are extrapolated from a Gaussian smearing of 0.2 eV. Each energy had a search for lower electronic states. rev-vdW-DF2's also tested for a magnet, and the other methods have spin only where it found one. Wavenumbers are with the slab held still, so by the reduced mass the stretch of a bond to one of its atoms is too low, by up to about half where that atom is much the lighter. Reactants and products are each at their lowest found, and apart, from runs that aren't among those timed here. For a metal complex that any cycle doses, a whole silane, H2, O2, O3 and N2O, that is only among the forms in which it lands from the gas. Atoms count as bonded within 1.22 times the sum of their covalent radii plus 0.1 Å, and hollows of different stacking aren't told apart.", "search": "The learned potential PET-MAD began 18 scans and 40 guesses with the bonds half made, and refined the lowest, which it also tried at 24 other places. Another learned potential climbed from 32 copies of the lowest tops. DFT tried 4 of the lowest paths, and a lower one may exist. Moves between sites and conformers are taken to be faster than the step. One calculator jumped between all these structures, which is the likely cause of any warning on its trajectory's energy.", "known_errors": ["Against 15 barriers of small molecules on Ru, Rh, Ir and NiAl, derived from measurements (three are those of functionals that match molecular beams, one of them RPBE), the mean absolute error was 0.41 eV (46% of the mean size) in rev-vdW-DF2, 0.50 (55%) in r²SCAN+rVV10, 0.35 (39%) in optB88-vdW and 0.16 (18%) in RPBE. On average rev-vdW-DF2 put the 7 from the gas 0.56 eV (77%) too low, the 5 splittings on the surface 0.29 eV (31%) too low and the 3 recombinations 0.28 eV (22%) too high. In rev-vdW-DF2, 29 differences between them of over 0.2 eV (0.87 on average) were 58% off, and 86% had the right sign. So rev-vdW-DF2 missed our pass mark (0.2 eV and 25%, with differences under 50% off and 85% right in sign). RPBE met it. Trends between faces are barely tested. No measured case had a halogen, a precursor or a large ligand, or was on Mo or a silicide.", "In all 26 whole reactions that were checked against tabulated enthalpies (of metal halides, carbonyls and RuO₄), all four methods put the way from the gaseous precursor to the film too far uphill, by a mean 1.6 to 1.9 eV a molecule (47% to 57% of the mean size). Their spread doesn't show this error, and how it's shared among the steps is unknown.", "A random 162 steps were searched again on PET-MAD alone, about three times as hard and from another seed. In rev-vdW-DF2 its top was over 0.1 eV lower (about 14% of a typical barrier) in 24, and that much higher in 11. Only 10 of the lower ones were converged saddles that lead to the products, and those were at most 0.5 eV lower.", "As a test of the program alone, VASP made r²SCAN+rVV10 single points on the same structures for 1099 steps of smaller fragments without spin. Its barriers differed from our DFT code's by a mean 0.004 eV (0.6% of their mean size), and by at most 0.03."], "outcome": "The top is a saddle that was converged on DFT's forces, with a negative curvature along its mode. DFT relaxations from its two sides gave the structures before and after it. Those could stop at 0.05 eV/Å, so either may be a shelf and no true minimum.", "top_above_the_reactants_eV": {"rev-vdW-DF2": -0.32, "optB88-vdW": -0.27, "RPBE": 0.54}, "reaction_energy_eV": {"rev-vdW-DF2": -1.18, "r²SCAN+rVV10": -1.31, "optB88-vdW": -1.11, "RPBE": -0.56, "range": "0.75 eV, 72% of their mean size (0.20 eV without RPBE)", "signs": "agree"}, "rates": {"about": "By transition-state theory, at kT/h over the highest in free energy of the top and the two sides, with no tunnelling, diffusion or count of equivalent paths. Where two fragments meet, a constant is per site, and is to be multiplied by both coverages. The adsorbate's atoms vibrate harmonically on a rigid slab, with imaginary modes and those under 50 cm⁻¹ raised to that, which understates the entropy of what is loosely bound.", "°C": [200, 300, 400], "forward": {"rev-vdW-DF2_zero_point_change_to_the_top_eV": 0.0, "rev-vdW-DF2_prefactor_over_the_top_at_300_°C_per_s": "1.8e+11", "log10_rate_constant_per_s": {"rev-vdW-DF2": [13.0, 13.1, 13.1], "r²SCAN+rVV10": [13.0, 13.1, 13.1], "optB88-vdW": [13.0, 13.1, 13.1], "RPBE": [5.5, 6.5, 7.2], "range": [7.5, 6.6, 5.9], "range_without_RPBE": [0.0, 0.0, 0.0]}}, "backward": {"rev-vdW-DF2_zero_point_change_to_the_top_eV": -0.04, "rev-vdW-DF2_prefactor_over_the_top_at_300_°C_per_s": "7.1e+12", "log10_rate_constant_per_s": {"rev-vdW-DF2": [2.4, 4.7, 6.3], "r²SCAN+rVV10": [1.0, 3.5, 5.3], "optB88-vdW": [3.2, 5.3, 6.8], "RPBE": [1.5, 3.5, 5.0], "range": [2.2, 1.8, 1.8], "range_without_RPBE": [2.2, 1.8, 1.5]}}}, "in_rev-vdW-DF2": {"apart": {"Al(N(CH3)2)2*": "Al to 4 Al and 1 Ti; N to 1 Al (×2)", "TiCpCl3*": "Cl to 1 Al (×2)", "Al(N(CH3)2)2Cl*": "Al to 4 Al and 1 Ti; N to 1 Al (×2)", "TiCpCl2*": "Ti to 4 Al and 1 Ti; Cl to 1 Al (×2)"}, "along_the_path": {"before": {"eV_against_the_top_on_the_structures_mesh": -0.04, "parting_Ti20–Cl31_Å": 2.67, "forming_Al1–Cl31_Å": 4.66, "bonded": "Al to 4 Al and 1 Ti; N to 1 Al (×2); Ti to 4 Al and 1 Ti; Cl to 1 Al (×3)"}, "top": {"eV_against_the_top_on_the_structures_mesh": 0.0, "parting_Ti20–Cl31_Å": 3.17, "forming_Al1–Cl31_Å": 4.38, "bonded": "Al to 4 Al and 1 Ti; N to 1 Al (×2); Ti to 4 Al and 1 Ti; Cl to 1 Al (×3)"}, "after": {"eV_against_the_top_on_the_structures_mesh": -0.58, "parting_Ti20–Cl31_Å": 4.65, "forming_Al1–Cl31_Å": 2.29, "bonded": "Al to 4 Al and 1 Ti; N to 1 Al (×2); Ti to 4 Al and 1 Ti; Cl to 1 Al (×3)"}}, "at_the_top": {"bonds_to_the_slab_Å": {"Al1–Ti(s)": [2.58], "Al1–Al(s)": [2.72, 2.76, 2.83, 2.85], "N6–Al(s)": [2.1], "N15–Al(s)": [2.13], "Ti20–Al(s)": [2.93, 3.03, 3.19, 3.21], "Ti20–Ti(s)": [3.11], "Cl31–Al(s)": [2.25], "Cl32–Al(s)": [2.34], "Cl33–Al(s)": [2.35]}, "own_bonds_Å": {"Al1–N6": 1.96, "C2–N6": 1.48, "N6–C7": 1.48, "Al1–N15": 1.95, "C11–N15": 1.48, "N15–C16": 1.48, "Ti20–C21": 2.37, "Ti20–C23": 2.39, "C21–C23": 1.42, "Ti20–C25": 2.46, "C23–C25": 1.41, "Ti20–C27": 2.51, "C25–C27": 1.41, "Ti20–C29": 2.45, "C21–C29": 1.43, "C27–C29": 1.42, "Ti20–Cl32": 2.53, "Ti20–Cl33": 2.5}, "bader_charge_e": -2.22, "bader_charges_e": {"Al1": 1.06, "C2": 0.28, "N6": -1.5, "C7": 0.29, "C11": 0.3, "N15": -1.49, "C16": 0.29, "Ti20": 1.35, "C21": -0.16, "C23": -0.12, "C25": -0.12, "C27": -0.1, "C29": -0.24, "Cl31": -0.82, "Cl32": -0.79, "Cl33": -0.79}, "work_function_eV": {"clean": 4.27, "with_it": 3.74}, "d_band_centre_of_the_bonded_atoms_when_clean_eV": 1.13, "largest_move_of_a_slab_atom_Å": 0.22, "wavenumbers_cm-1": "58i 39 49 64 81 83 88 94 103 119 124 135 141 143 163 172 178 186 193 196 201 222 225 227 233 243 253 255 264 271 285 289 317 333 361 398 421 498 537 580 584 783 800 807 826 840 883 885 886 906 997 1007 1017 1019 1048 1059 1075 1075 1090 1095 1127 1133 1134 1199 1204 1241 1358 1367 1382 1386 1408 1410 1413 1414 1421 1428 1432 1435 1437 1439 1451 1455 2889 2891 2893 2895 2936 2941 2951 2952 2969 2975 3007 3039 3051 3137 3143 3155 3175", "structure_Å": "Al1 0.00 0.00 1.20; C2 -2.42 0.28 2.94; H3 -1.92 0.51 3.89; H4 -3.40 -0.18 3.16; H5 -2.58 1.22 2.40; N6 -1.61 -0.65 2.12; C7 -1.47 -1.92 2.87; H8 -2.47 -2.36 3.06; H9 -0.89 -2.67 2.30; H10 -0.97 -1.76 3.84; C11 1.57 1.70 3.01; H12 2.58 2.08 3.22; H13 1.07 1.47 3.96; H14 1.01 2.51 2.51; N15 1.63 0.50 2.14; C16 2.35 -0.57 2.85; H17 1.84 -0.84 3.79; H18 3.38 -0.24 3.11; H19 2.43 -1.47 2.22; Ti20 -1.88 6.74 1.91; C21 0.00 5.80 2.99; H22 0.42 4.89 2.55; C23 -1.02 5.88 3.97; H24 -1.55 5.04 4.40; C25 -1.27 7.24 4.23; H26 -2.05 7.63 4.89; C27 -0.38 8.01 3.46; H28 -0.32 9.10 3.42; C29 0.41 7.13 2.68; H30 1.31 7.42 2.14; Cl31 -2.19 3.61 2.34; Cl32 -2.82 9.06 2.25; Cl33 -4.23 6.15 2.54; Ti(s) 0.04 0.02 -1.37; Al(s) -2.35 -0.89 0.17; Al(s) -0.03 -2.48 -0.16; Al(s) 0.13 2.52 -0.11; Al(s) 2.40 0.90 0.20; Ti(s) -2.13 6.56 -1.18; Al(s) -4.42 5.82 0.22; Al(s) -2.04 9.12 0.05; Al(s) -2.18 4.07 0.14; Al(s) 0.22 7.51 0.02"}}, "notes": ["TiCpCl3* is taken as it lands from the gas, with no full bond from its Ti to the slab. A form with one may be much lower, and may be the one in which it lands on another face.", "Whatever has over nine atoms other than H is in a wider cell than the rest. Each energy is taken against its own cell's clean slab.", "In rev-vdW-DF2, r²SCAN+rVV10, optB88-vdW the top lies below the reactants or the products, so the barrier is only the rise to the higher of those."], "doubts": ["Some of these results are doubtful; see the notes after them."], "notes_on_the_results": {"doubts": ["TiCpCl3* has a moment, but r²SCAN+rVV10 would make the whole slab a magnet. So that method ran without spin, and its energy includes rev-vdW-DF2's change with spin, of -0.10 eV.", "TiCpCl3* has a moment in RPBE that differs from rev-vdW-DF2's by over 2 μB, so that energy may include the slab's own magnetism.", "TiCpCl2* has a moment, but r²SCAN+rVV10 would make the whole slab a magnet. So that method ran without spin, and its energy includes rev-vdW-DF2's change with spin, of -0.02 eV.", "TiCpCl2* has a moment in RPBE that differs from rev-vdW-DF2's by over 2 μB, so that energy may include the slab's own magnetism.", "The minimum just before the top, with the reactants side by side, lies 0.37 eV below them apart, so the barrier from there is that much higher."]}, "run_times": ["a search for a fragment's poses with the learned potential PET-MAD (131 atoms): 599 s on 16 vCPUs (AMD EPYC).", "a search for a step's saddles with the learned potential PET-MAD (145 atoms): 4,071 s on 16 vCPUs (Intel Xeon).", "rev-vdW-DF2 search for a saddle and its ends in our DFT code, with the learned potential PET-MAD choosing the steps, 2 runs (145 atoms): 2,184 to 2,503 s each on 16 vCPUs (AMD EPYC).", "rev-vdW-DF2 relaxation of a slab in our DFT code (112 atoms): 58 s on 16 vCPUs (AMD EPYC).", "rev-vdW-DF2 single point on a slab in our DFT code, with a search for lower electronic states, 3 runs (112 to 145 atoms): 32 to 975 s each on 16 vCPUs (AMD EPYC).", "r²SCAN+rVV10 single point on a slab in our DFT code, with a search for lower electronic states, 2 runs (112 to 145 atoms): 96 to 232 s each on 16 vCPUs (AMD EPYC, Intel Xeon).", "optB88-vdW single point on a slab in our DFT code, with a search for lower electronic states, 2 runs (112 to 145 atoms): 51 to 53 s each on 16 vCPUs (AMD EPYC).", "RPBE single point on a slab in our DFT code, with a search for lower electronic states, 2 runs (112 to 145 atoms): 35 to 61 s each on 16 vCPUs (AMD EPYC, Intel Xeon).", "searches for saddles and their ends with a learned potential, and not DFT (145 atoms): 20 s on one shared H100.", "rev-vdW-DF2 force constants of an adsorbate by finite differences in our DFT code, 6 runs (145 atoms): 728 to 3,383 s each on 16 vCPUs (AMD EPYC, Intel Xeon)."]}